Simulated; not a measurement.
{"formula": "LaNbO4", "space_group": "I4_1/a", "property": "elastic stiffness", "method": {"name": "r²SCAN, from the stresses under strains of about 1% with the atoms relaxed, at 0 K", "program": "dft", "known_error": "In our tests of r²SCAN on semiconductors and insulators without moments, the bulk modulus was typically 6% from the measured one (167 crystals), and the shear modulus 4%, mostly too high (57)."}, "notes": ["The constants are the independent ones, in Voigt's notation, with x along a and y in the plane of a and b.", "The remaining notes are on the crystal's structure and ground state.", "In a wide-gap oxide of Ti, V, Nb, Ta, Mo or W, the gap in r²SCAN is typically 0 to 15% below the measured edge of absorption, by our tests."], "values": {"bulk_modulus_GPa": null, "shear_modulus_GPa": null, "young_modulus_GPa": null, "poisson_ratio": null, "elastically_stable": false, "elastic_constants_GPa": {"C11": 194, "C12": 121, "C13": 72.6, "C33": 165, "C44": 36.3, "C66": 37.3, "C16": -39.4}, "density_g_per_cm3": 5.78}, "measured": ["Measured on LaNbO4 (monoclinic, C2/c): density 5.906 g/cm³ (powder, X-ray density, XRD unit cell)."], "structure": {"origin_choice": 2, "cell": {"a": 5.406, "c": 11.625}, "sites": [["La", "4a", 0, 0.25, 0.125], ["Nb", "4b", 0, 0.25, 0.625], ["O", "16f", 0.1609, 0.0067, 0.7109]], "relaxed_in": "r²SCAN", "starting_structure": "a calculated one from the Materials Project"}, "ground_state": {"method": "r²SCAN", "program": "dft", "energy_above_hull_meV_per_atom": 0, "magnetic_order": "none"}, "notes_on_the_results": {"notes": ["The crystal is mechanically unstable, and has no moduli: a strain in the proportions ε₁ = 0.5, ε₂ = −0.5, ε₆ = 1 lowers its energy."]}, "run_times": {"this_property": ["r²SCAN relaxation in a fixed cell for the elastic constants, 5 runs (12 atoms, 128 k-points): from 5 s (1 step) to 53 s (6 steps) on 16 vCPUs, summing to 2.9 min."]}}